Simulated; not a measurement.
{"formula": "Nb2Ir2GaSb", "space_group": "I-42d", "property": "spin–orbit splittings at the band edges", "method": {"name": "r²SCAN with spin–orbit coupling", "program": "dft", "known_error": "In our tests on 11 semiconductors with no atom heavier than tellurium, r²SCAN's split-off energies were typically 5% under the measured ones (in Carrier and Wei, arXiv:cond-mat/0403409), while its gaps are usually too narrow, and its spin splittings have had only one test against measurement (Sakano et al., arXiv:1205.3005)."}, "notes": ["The bands, and so the gap, were made self-consistent with spin–orbit coupling, with no atom moved.", "The remaining notes are on the crystal's structure and ground state.", "In an intermetallic compound, boride, carbide or silicide of a transition metal, the gap in r²SCAN can be too wide as well as too narrow."], "caution": "Some of these results are doubtful; see the notes after them.", "values": {"r²SCAN_gap_without_the_coupling_eV": 0.55, "r²SCAN_gap_with_the_coupling_eV": 0.53, "valence_top_at": "Γ", "conduction_bottom_at": "Γ", "valence_spin_splitting_meV": 0, "valence_spin_splitting_coefficient_α_eV_Å": 0.08, "conduction_spin_splitting_meV": 0, "conduction_spin_splitting_coefficient_α_eV_Å": "under 0.05"}, "structure": {"cell": {"a": 6.107, "c": 12.198}, "sites": [["Nb", "8c", 0, 0, 0.2445], ["Ir", "8d", 0.2458, 0.25, 0.125], ["Ga", "4a", 0, 0, 0], ["Sb", "4b", 0, 0, 0.5]], "relaxed_in": "r²SCAN", "starting_structure": "a calculated one from the Open Quantum Materials Database"}, "ground_state": {"method": "r²SCAN", "program": "dft", "energy_above_hull_meV_per_atom": 0, "magnetic_order": "none"}, "notes_on_the_results": {"notes": ["r²SCAN's gap with the coupling, 0.53 eV, is well under HSE06's with spin–orbit coupling, 0.96, which can make the spin splittings many times too large.", "Without the coupling, neither edge is a threefold level that lies clear of the other bands, so no split-off energy is given.", "Spins at the valence edge: the band's two branches lie within 1 meV of each other. Near Γ they part by 2αk, with a linear coefficient α of 0.08 eV Å across [0 0 1] and next to nothing along it. The two branches carry next to no spin.", "Spins at the conduction edge: the band's two branches lie within 1 meV of each other. Near Γ they have no splitting that is linear in k, or one with a coefficient under 0.05 eV Å. The fit gives about 0.038, which is too small to be resolved here."]}, "run_times": {"this_property": ["r²SCAN+SOC single point with band energies (12 atoms, 75 k-points, with a search for the band edges over many further k-points): 50 s on 16 vCPUs (AMD EPYC)."]}}